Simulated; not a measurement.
{"property": "core-level binding energies and their shifts (XPS)", "surface": "amorphous HfO₂ with 6.7 F per nm²", "species": "SiMe3(NMe2) ((dimethylamino)trimethylsilane), adsorbed whole. Its N is bonded to 1 Hf of the surface.", "structure_from": "r²SCAN+rVV10 in our DFT code relaxed it, after a search with a learned potential. It's the lowest structure found in which the adsorbate stays whole, and its reactions, which may lead lower, weren't searched for. In that functional it lies at -1.56 eV from the clean slab and the free adsorbate.", "series": ["Core levels after adsorption of trimethylsilyl compounds, Me3SiX, on amorphous HfO₂ with 6.7 F per nm², changing the group X", "Core levels after adsorption of SiMe3(NMe2) on amorphous HfO₂, changing how the surface is ended"], "slab": "The slab was cut from a glass that the learned potential PET-MAD-S 1.6 quenched from the melt, and that r²SCAN+rVV10 relaxed to zero stress. Its lower part is held, and carries three split water molecules. That potential placed the water, and annealed the slab, and r²SCAN+rVV10 then chose among several forms. The top's F atoms took the places of the hydroxyls from four split water molecules. Here its cell has 55 O, 28 Hf, 8 F, 21 H, Si, 5 C and N in all, on 1.19 nm², which makes 0.84 of the added species per nm². This is one patch of 1.2 nm² of one glass, whose sites differ from each other and from other patches'. The clean face is metastable, as a rearranged form of a slab of 97 atoms lies about 0.3 eV lower in r²SCAN+rVV10.", "definition": "A binding energy is the energy that takes one electron out of that atom's core shell, with the other electrons relaxed and the nuclei held, as in the main line of an X-ray photoelectron spectrum (XPS). It counts from the clean face's vacuum level, with the substrate's own lines held where they are on the clean face, as spectra are aligned in practice. A measured spectrum counts from the sample's Fermi level, and so lies several eV lower, so it's the distances between the lines here, the substrate's included, that compare with one. A shift is this line less the other, so that a positive one is a higher binding energy. Its initial-state part is the change in the depth of the shell's Kohn–Sham level without a hole, and its final-state part is the rest, which is negative where the hole is better screened. Satellites, multiplets and vibrations are left out.", "method": "Plane-wave PAW DFT in VASP 6.6.1, in r²SCAN, HSE06 and PBEsol, all on that one structure, with a cutoff of 450 eV, real-space projectors, Gaussian smearing of 0.05 eV, the Γ point, and the Coulomb kernel cut off across the vacuum. The PAW files are O, Hf_sv_GW, F, H, Si_GW, C and N_GW. Each energy is the difference of two self-consistent total energies, with and without the hole (ΔSCF). The hole is spherical and has no spin, and the rest of the core is frozen. The runs have no spin. The electron leaves the slab. Our own classical correction turns the thin slab, with a hole in every cell, into a thick solid with one hole. It treats the hole as a charge in a layered dielectric (after Komsa and Pasquarello, Phys. Rev. Lett. 110, 095505, 2013), whose permittivity is the slab's own answer to a field in r²SCAN. With a hole the bands' fillings are held, with few or no empty bands, so VASP's warnings of too few bands and of their order are expected. The energy is minimised until a step gains under 3 meV, or for at most 16 steps (twice, if those still gain over 30), in PBEsol from the ground state's orbitals, and then in each other functional from the last one's. That aims at the state which grows out of the ground state, though where the hole pulls an empty level down, electrons can drift into it. Charges are Bader's, from critic2, and count the hole's own. They're only a rough guide to a shift, since a hole makes its atom's basin swell, and the border between two atoms of one element moves easily. So a species' gain of Bader electrons overstates what the hole draws from the slab, most of all where its atom is bonded to the surface. A bond here is a distance within about 0.4 Å of the sum of two covalent radii.", "scale": "The calculation gives only differences, so each functional is made to match one measured line of each element, which no shift depends on: Si 2p3/2 at 107.1 eV in SiH4 gas (our estimate from the 107.3 eV that Ozaki et al., 2016 give for Si 2p, which we take for the doublet's centre); N 1s at 405.52 eV in NH3 gas (as given by Jana and Herbert, 2023); C 1s at 290.84 eV in CH4 gas (as given by Wang and Chong, 2025); Hf 4f7/2 at 14.2 eV from the Fermi level in hafnium (as given by the X-Ray Data Booklet), with HSE06 made to match r²SCAN on HfCl4 gas instead; O 1s at 539.9 eV in H2O gas (as given by Ozaki et al., 2016). ", "known_errors": "Our lab check was on OH, water and small molecules on oxides, half of them on TiO₂. r²SCAN missed 14 measured shifts between two lines of one element in one sample by 0.30 eV on average, or 11% of their mean size (HSE06 by 0.31 eV and PBEsol by 0.29 eV), and by 1.1 at most, and had the right sign in 14 of the 14 of 0.2 eV or more. It missed 4 distances between lines of unlike elements by 0.34 eV on average, or 0.16% (HSE06 by 0.26 eV and PBEsol by 0.53 eV), and by 0.5 at most. That met our own marks. It had no case like this one, with such a species on this sort of substrate, so these values' errors may be larger. A transition metal's own line in a compound is less sure: r²SCAN missed 6 measured shifts of Ti, Cr, Fe and Co between gases by 0.45 eV on average, or 18% (HSE06 by 0.30 eV). The scale of Hf is set in a metallic crystal, and carries over to other materials less well. On such scales r²SCAN's binding energies of gases were off from measurements by -0.1 to +0.1 eV for Sn, -1.2 to -0.3 eV for Ti, -1.1 to -0.3 eV for Cr, +0.3 to +0.4 eV for Fe and +0.2 to +0.9 eV for Co (at most 0.3%), and no other element was tested. A distance between such a line and another element's has that error too, and shifts between like compounds should be surer. On the molecules by which we chose the PAW files, r²SCAN's shifts differed on average from those of all-electron PySCF, whose whole core relaxes, by 0.18 eV for Si (7%; 6 molecules; 0.11 eV in the final-state part alone), 0.04 eV for N (1%; 8 molecules; 0.02 eV in the final-state part alone), 0.05 eV for C (1%; 10 molecules; 0.03 eV in the final-state part alone), 0.04 eV for Hf (2%; 3 molecules; 0.25 eV in the final-state part alone) and 0.03 eV for O (2%; 8 molecules; 0.05 eV in the final-state part alone). In tests on a few insulators and semiconductors, a line moved by 0.03 eV on average and 0.16 at most with the holes twice as far apart, at the same coverage (21 holes, in PBEsol); by 0.03 eV on average and 0.10 at most with a thicker slab (9 holes, in PBEsol); by 0.01 eV on average and 0.08 at most with a finer k-mesh (15 holes, in PBEsol); by 0.03 eV on average and 0.13 at most with a cutoff of 600 eV and exact projectors (9 holes, in r²SCAN). Between our thin slabs of one compound, the distance of the substrate's own lines from each other varies by up to about 0.4 eV (0.7 in SrTiO₃). No shift of a surface species from a free molecule was checked against measurements, and such a one also has the error of the face's vacuum level. The lines are for this coverage, and include the field of the species in the other cells. In three PBEsol tests outside metals, a quarter of the coverage moved a line by 0.14 to 0.37 eV, or 14 to 27% of the species' change to the vacuum level. A line also depends on its structure: bonds 0.02 Å shorter moved one molecule's Hf 4f by 0.22 eV.", "substrate": {"about": "Its own lines are of a hole on one atom near the clean slab's middle, which is only 7 Å under its outermost atoms, moved by their initial-state shifts to the mean of that element's atoms there.", "binding_energy_eV": {"Hf 4f7/2": {"r²SCAN": 21.88, "HSE06": 21.89, "PBEsol": 21.55}, "O 1s": {"r²SCAN": 535.63, "HSE06": 535.63, "PBEsol": 535.78}}, "standard_deviation_of_those_atoms'_levels_in_r²SCAN_eV": {"Hf": 0.26, "O": 0.31}, "electronic_permittivity_in_the_slab's_middle_in_r²SCAN": 4.3, "change_of_the_vacuum_level_from_the_clean_face's_in_r²SCAN_eV": -0.88}, "lines": [{"line": "Si 2p3/2", "atom": "Si1", "which_is": "Si in SiMe3(NMe2), bonded to N and 3 C", "atoms_like_it_with_itself": 1, "bond_lengths_ang": {"N": [1.82], "C": [1.86, 1.87, 1.87]}, "height_over_the_clean_face's_outermost_heavy_atom_ang": 0.1, "binding_energy_eV": {"r²SCAN": 106.57, "HSE06": 106.62, "PBEsol": 106.49}, "shifts": [{"from": "free SiMe3(NMe2)'s Si bonded to N and 3 C", "eV": {"r²SCAN": 0.71, "HSE06": 0.74, "PBEsol": 0.64}, "initial-state_part_in_r²SCAN_eV": 1.71, "final-state_part_in_r²SCAN_eV": -1.0}], "in_r²SCAN": {"bader_charge_without_and_with_the_hole_e": [2.84, 2.0], "species'_gain_of_bader_electrons_with_the_hole": 0.09, "correction_for_the_hole's_images_already_included_eV": 2.96}}, {"line": "N 1s", "atom": "N2", "which_is": "N in SiMe3(NMe2), bonded to 2 C and Si, and to Hf of the surface", "atoms_like_it_with_itself": 1, "bond_lengths_ang": {"C": [1.48, 1.49], "Si": [1.82], "surface Hf": [2.53]}, "height_over_the_clean_face's_outermost_heavy_atom_ang": -1.1, "binding_energy_eV": {"r²SCAN": 404.86, "HSE06": 404.96, "PBEsol": 404.92}, "shifts": [{"from": "free SiMe3(NMe2)'s N bonded to 2 C and Si", "eV": {"r²SCAN": 1.12, "HSE06": 1.2, "PBEsol": 1.04}, "initial-state_part_in_r²SCAN_eV": 2.5, "final-state_part_in_r²SCAN_eV": -1.38}], "in_r²SCAN": {"bader_charge_without_and_with_the_hole_e": [-1.48, -1.31], "species'_gain_of_bader_electrons_with_the_hole": 0.14, "correction_for_the_hole's_images_already_included_eV": 2.8}}, {"line": "C 1s", "atom": "C3", "which_is": "C in SiMe3(NMe2), bonded to 3 H and N", "atoms_like_it_with_itself": 2, "bond_lengths_ang": {"H": [1.09, 1.09, 1.09], "N": [1.49]}, "height_over_the_clean_face's_outermost_heavy_atom_ang": -0.5, "binding_energy_eV": {"r²SCAN": 291.39, "HSE06": 291.44, "PBEsol": 291.3}, "shifts": [{"from": "free SiMe3(NMe2)'s C bonded to 3 H and N", "eV": {"r²SCAN": 0.23, "HSE06": 0.27, "PBEsol": 0.15}, "initial-state_part_in_r²SCAN_eV": 1.44, "final-state_part_in_r²SCAN_eV": -1.21}], "in_r²SCAN": {"bader_charge_without_and_with_the_hole_e": [0.23, -0.78], "species'_gain_of_bader_electrons_with_the_hole": 0.1, "range_of_the_like_atoms'_initial-state_shifts_from_this_one_eV": [0.0, 0.2], "correction_for_the_hole's_images_already_included_eV": 2.85}}, {"line": "C 1s", "atom": "C4", "which_is": "C in SiMe3(NMe2), bonded to 3 H and Si", "atoms_like_it_with_itself": 3, "bond_lengths_ang": {"H": [1.09, 1.09, 1.09], "Si": [1.87]}, "height_over_the_clean_face's_outermost_heavy_atom_ang": 1.8, "binding_energy_eV": {"r²SCAN": 290.25, "HSE06": 290.3, "PBEsol": 290.24}, "shifts": [{"from": "free SiMe3(NMe2)'s C bonded to 3 H and Si", "eV": {"r²SCAN": 0.58, "HSE06": 0.6, "PBEsol": 0.5}, "initial-state_part_in_r²SCAN_eV": 1.4, "final-state_part_in_r²SCAN_eV": -0.82}], "in_r²SCAN": {"bader_charge_without_and_with_the_hole_e": [-0.73, -1.39], "species'_gain_of_bader_electrons_with_the_hole": 0.08, "range_of_the_like_atoms'_initial-state_shifts_from_this_one_eV": [-0.3, 0.09], "correction_for_the_hole's_images_already_included_eV": 3.2}}, {"line": "Hf 4f7/2", "atom": "Hf5", "which_is": "surface Hf bonded to 5 O and F, and to N of the species", "atoms_like_it_with_itself": 1, "bond_lengths_ang": {"O": [2.01, 2.02, 2.11, 2.17, 2.59], "F": [2.11], "species N": [2.53]}, "height_over_the_clean_face's_outermost_heavy_atom_ang": -3.3, "binding_energy_eV": {"r²SCAN": 22.53, "HSE06": 22.56, "PBEsol": 22.14}, "shifts": [{"from": "the substrate's own line", "eV": {"r²SCAN": 0.65, "HSE06": 0.67, "PBEsol": 0.59}, "initial-state_part_in_r²SCAN_eV": 0.63, "final-state_part_in_r²SCAN_eV": 0.02}], "in_r²SCAN": {"bader_charge_without_and_with_the_hole_e": [2.64, 2.77], "correction_for_the_hole's_images_already_included_eV": 2.48}}], "agreement_of_the_functionals": {"shifts_whose_sign_they_agree_on": 5, "shifts_whose_sign_they_disagree_on": 0, "their_mean_span": "0.11 eV, or 17% of the shifts' mean size"}, "clean_face's_top_atoms'_binding_energies_in_r²SCAN_eV": ["Hf bonded to 5 O and F, 3.2 Å deep: 22.53", "Hf bonded to 6 O and F, 3.5 Å deep: 22.35", "Hf bonded to 5 F and O, 1.8 Å deep: 23.44", "Hf bonded to 3 O and 4 F, 2.7 Å deep: 22.87", "Hf bonded to 4 O and 2 F, 3.4 Å deep: 22.77"], "structure": {"about": "In Å, with z along the outward normal. The atoms with lines are numbered, and the rest of the species and the slab's nearest atoms follow.", "cell_ang": [[11.045, 0.0, 0.0], [-0.301, 10.819, 0.0], [0.0, 0.0, 26.0]], "atoms": ["Si1 0.00 0.00 0.00", "N2 -0.50 1.33 -1.15", "C3 -1.57 2.17 -0.56", "C4 -0.32 0.57 1.75", "Hf5 -1.33 0.39 -3.35", "H -1.37 0.71 1.98", "H 0.06 -0.20 2.43", "H 0.21 1.49 1.99", "C -1.04 -1.51 -0.35", "H -2.11 -1.33 -0.21", "H -0.73 -2.31 0.34", "H -0.89 -1.89 -1.37", "C 1.81 -0.35 -0.18", "H 2.13 -0.61 -1.19", "H 2.06 -1.21 0.46", "H 2.43 0.49 0.15", "C 0.64 2.23 -1.41", "H -2.41 1.55 -0.25", "H -1.90 2.90 -1.29", "H -1.20 2.70 0.32", "H 1.47 1.69 -1.85", "H 1.00 2.70 -0.48", "H 0.32 3.03 -2.08", "O -2.15 -0.30 -5.05", "O -0.35 1.85 -4.34", "O 0.67 -0.26 -3.35", "F -2.99 0.15 -2.05", "O -2.72 2.03 -3.61", "F -4.01 3.59 -1.83", "O -0.96 -2.14 -3.74", "O 3.14 -2.16 -2.80", "O 3.42 1.23 -3.64", "F -2.07 -5.25 -1.76", "O -0.52 -6.04 -3.91", "O 1.86 3.20 -4.45", "Hf 1.58 1.12 -4.69", "Hf 1.46 -5.64 -4.08", "O 0.65 -3.97 -3.04", "Hf -1.35 -4.17 -3.43", "Hf 1.27 -2.17 -3.91", "O 3.05 -5.75 -2.82", "Hf -4.54 1.66 -2.75", "F -5.82 0.05 -2.04", "Hf 4.11 -7.46 -3.55", "Hf -1.76 3.25 -5.06", "F -3.35 -3.62 -2.86", "F 5.03 -8.16 -1.80"]}, "run_times": ["the ground state of a slab in VASP, in PBEsol and then r²SCAN and then HSE06, with its answer to a field (119 atoms): 2,699 s on 16 vCPUs (AMD EPYC).", "a core hole of a slab in VASP, in PBEsol and then r²SCAN and then HSE06, 5 runs (119 atoms): 1,241 to 1,614 s each on 16 vCPUs (AMD EPYC, Intel Xeon)."]}